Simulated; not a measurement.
{"material": "AlN with Gd on 16.7% of the cation sites, as a (0001) film at +1% biaxial strain", "wanted": "its permittivity, stiffness and piezoelectric constants", "series": ["AlN with 8 X on cation sites, in a cell of 48 formula units, as a film at +1% strain: the element X changes", "AlN with n Gd on cation sites, in a cell of 48 formula units, as a film at +1% strain: the number n changes", "AlN with 8 Gd on cation sites, in a cell of 48 formula units, as a film: the strain changes"], "method": "Plane-wave PAW DFT in our DFT code, at 0 K, in a neutral periodic cell of 48 formula units, Al40Gd8N48, with a smooth cutoff centred at 570 eV (510 in HSE06). Structures were searched with the learned potential PET-MAD, and relaxed on the forces of r²SCAN+rVV10. The cations are in one fixed quasi-random arrangement. The film is a bulk cell with no surfaces, whose plane is held at this strain from the same composition's stress-free wurtzite phase (positive is tensile). Its height is free. The 4f shell of Gd is held in the core. Values in r²SCAN, PBEsol and LDA are each relaxed again in that functional, on its own lattice. Gaps are between the last filled and the first empty level on four k-points that include Γ, after a search for lower electronic states, and HSE06's are on the r²SCAN+rVV10 structures. Optical permittivities and Born charges are by perturbation theory, on k-points that our DFT code refines. The ions' harmonic response, the stiffness and the Berry phases are by finite differences on the k-point (¼, ¼, ¼).", "definitions": "Permittivities are relative and at fixed strain, stiffnesses are at fixed field, and piezoelectric constants are the proper ones. All are those of one domain, with no part from moving walls, hopping defects or a change of phase. Axis 3 is c, from a cation to the anion that it bonds along c, and the tensors are averaged about it. d33f = e33/C33 and e31f = e31 − e33·C13/C33 are a clamped film's, kt² = e33²/(e33² + ε₀·ε33·C33), and the sound speed is the longitudinal one at open circuit. Stiffnesses are the slopes of the stress in the strained state, and C13 is that of σ3. The effective polar frequency is that at which one vibration with all the Born charges' strength would give the ions' part of the permittivity. The shifts are means along axis 3, for a field or a strain along it, and linearity is tested only there. Coordinations are Hoppe's effective ones.", "known_errors": ["Mean errors of r²SCAN+rVV10 against measurements at room temperature, with marks that were set beforehand: undoped wurtzites' stiffness, 5% on 15 values (mark 10%); undoped wurtzites' piezoelectric constants, 17% on 6 values (mark 20%); undoped wurtzites' static permittivity, 8% on 5 values (mark 15%); AlScN's stiffness, 5% on 14 values (mark 10%) and 8% on 6 changes with doping (mark 50%); AlScN's piezoelectric constants e, 10% on 11 values (mark 20%) and 22% on 2 changes with doping (mark 50%); AlScN's piezoelectric constants d, 13% on 7 values (mark 30%); d33 in wurtzite alloys other than AlScN, 57% on 4 values (mark 30%), which misses; their gain in d33, 37% on 6 changes with doping (mark 50%); AlN alloys' coupling, 36% on 7 values (mark 30%) and 65% on 2 changes with doping (mark 50%), which misses; AlN alloys' sound speed, 6% on 5 values (mark 7%) and 20% on 3 changes with doping (mark 50%); AlN alloys' static permittivity, 19% on 8 values (mark 20%); wurtzites' optical permittivity, 12% on 11 values (mark 10%) and 37% on 5 changes with doping (mark 50%), which misses.", "For AlN and its alloys alone, the sizes were off by these amounts: static permittivity −35 to +15% (9 values); constants e −13 to +24% (14 values); constants d −22 to +28% (9 values); coupling −4 to +94% (7 values); stiffness −16 to +14% (19 values); optical permittivity −6 to −3% (3 values).", "Most alloys' measured values are films' or resonators', and laboratories differ by up to about half, so that error may not all be the method's. Strained films, GaN's piezoelectric constants and hosts other than AlN, GaN and ZnO weren't checked against measurements.", "Against denser k-meshes, in three alloys, the semilocal permittivities, stiffnesses and e33 moved by 0.2% at most, and the shears' e by under 2%.", "In 8 polar cells VASP, along our DFT code's patterns of shifts, differed on average by 12.6% in the ions' part of ε33, 1.2% in e33 and 0.3% in C33.", "In 12 nitride alloys, the standard deviation between two or three quasi-random arrangements was 0 to 8% in e33, 1 to 12% in d33f and 0 to 5% in ε33."], "phases": {"wurtzite": {"static_permittivity_33": {"r²SCAN+rVV10": 11.68, "r²SCAN": 11.73, "PBEsol": 12.5, "LDA": 12.21}, "static_permittivity_11": {"r²SCAN+rVV10": 9.55, "r²SCAN": 9.58, "PBEsol": 10.07, "LDA": 9.88}, "optical_permittivity_33": {"r²SCAN+rVV10": 4.97, "r²SCAN": 4.95, "PBEsol": 5.44, "LDA": 5.35}, "optical_permittivity_11": {"r²SCAN+rVV10": 4.86, "r²SCAN": 4.84, "PBEsol": 5.3, "LDA": 5.22}, "e33_C_per_m2": {"r²SCAN+rVV10": 1.77, "r²SCAN": 1.73, "PBEsol": 1.92, "LDA": 1.99}, "e31_C_per_m2": {"r²SCAN+rVV10": -0.64, "r²SCAN": -0.61, "PBEsol": -0.68, "LDA": -0.72}, "e15_C_per_m2": {"r²SCAN+rVV10": -0.34, "r²SCAN": -0.32, "PBEsol": -0.34, "LDA": -0.37}, "d33f_pm_per_V": {"r²SCAN+rVV10": 6.21, "r²SCAN": 6.06, "PBEsol": 7.41, "LDA": 7.3}, "e31f_C_per_m2": {"r²SCAN+rVV10": -1.34, "r²SCAN": -1.28, "PBEsol": -1.51, "LDA": -1.58}, "thickness_coupling_kt2_percent": {"r²SCAN+rVV10": 9.6, "r²SCAN": 9.1, "PBEsol": 11.4, "LDA": 11.8}, "C33_GPa": {"r²SCAN+rVV10": 286, "r²SCAN": 285, "PBEsol": 259, "LDA": 272}, "C11_GPa": {"r²SCAN+rVV10": 301, "r²SCAN": 300, "PBEsol": 283, "LDA": 296}, "C12_GPa": {"r²SCAN+rVV10": 126, "r²SCAN": 123, "PBEsol": 123, "LDA": 130}, "C13_GPa": {"r²SCAN+rVV10": 112, "r²SCAN": 110, "PBEsol": 111, "LDA": 118}, "C44_GPa": {"r²SCAN+rVV10": 96, "r²SCAN": 97, "PBEsol": 90, "LDA": 93}, "sound_speed_along_c_km_per_s": {"r²SCAN+rVV10": 8.41, "r²SCAN": 8.4, "PBEsol": 8.11, "LDA": 8.23}, "gap_eV": {"r²SCAN+rVV10": 3.65, "r²SCAN": 3.67, "PBEsol": 3.05, "LDA": 3.17, "HSE06": 4.39}, "lattice_constants_A": {"r²SCAN+rVV10": [3.26, 5.067], "r²SCAN": [3.265, 5.076], "PBEsol": [3.266, 5.06], "LDA": [3.24, 5.018]}, "what_explains_them_in_r²SCAN+rVV10": {"c_over_a": 1.554, "mean_u": 0.3887, "least_and_most_buckling_of_a_column_A": [0.16, 0.69], "volume_per_cation_site_A3": 23.31, "density_g_per_cm3": 4.466, "by_element": {"Al": {"coordination": 3.9, "bond_A": 1.917, "bader_charge_e": 2.49, "born_charge_11_33_e": [2.6, 2.72], "shift_against_N_pm_per_MV_per_cm": 0.26, "shift_against_N_pm_per_percent_of_strain": 0.92}, "Gd": {"coordination": 4.1, "bond_A": 2.249, "bader_charge_e": 1.88, "born_charge_11_33_e": [3.19, 3.45], "shift_against_N_pm_per_MV_per_cm": 0.45, "shift_against_N_pm_per_percent_of_strain": 2.2}, "N": {"coordination": 3.6, "bond_A": 1.933, "bader_charge_e": -2.39, "born_charge_11_33_e": [-2.7, -2.84]}}, "mean_stress_in_the_plane_GPa": 3.5, "effective_polar_frequency_11_33_per_cm": [577, 508], "ions'_part_of_the_permittivity_33": {"linear": 6.71, "between fields of ±1 MV/cm": 6.69}, "with_the_ions_clamped": {"e33_C_per_m2": -0.48, "C33_GPa": 398}, "ions'_part_of_e33_C_per_m2": {"linear": 2.26, "between strains of ±0.5%": 2.26}}}}, "changes": {"from": "AlN with Gd on 16.7% of the cation sites, as a (0001) film at 0% biaxial strain", "the wurtzite phase's static permittivity along c": {"r²SCAN+rVV10": 0.27, "r²SCAN": 0.26, "PBEsol": 0.34, "LDA": 0.33, "methods_agree_on_the_sign": "yes"}, "the wurtzite phase's e33, in C/m²": {"r²SCAN+rVV10": 0.19, "r²SCAN": 0.19, "PBEsol": 0.21, "LDA": 0.22, "methods_agree_on_the_sign": "yes"}, "the wurtzite phase's d33 with its plane clamped, in pm/V": {"r²SCAN+rVV10": 0.97, "r²SCAN": 0.96, "PBEsol": 1.23, "LDA": 1.19, "methods_agree_on_the_sign": "yes"}, "the wurtzite phase's thickness coupling kt², in %": {"r²SCAN+rVV10": 2.0, "r²SCAN": 1.9, "PBEsol": 2.5, "LDA": 2.5, "methods_agree_on_the_sign": "yes"}, "the wurtzite phase's C33, in GPa": {"r²SCAN+rVV10": -16, "r²SCAN": -16, "PBEsol": -17, "LDA": -18, "methods_agree_on_the_sign": "yes"}}, "r²SCAN+rVV10_structure_of_the_wurtzite_phase": {"cell_A": [[9.779, 0.0, 0.0], [0.0, 11.292, 0.0], [0.0, 0.0, 10.133]], "fractional_positions": {"Al": "0.0031 0.0004 0.9997; 0.1612 0.2467 0.9976; 0.9963 0.1607 0.2470; 0.1608 0.4073 0.2444; 0.9917 0.0003 0.5008; 0.1530 0.2514 0.4970; 0.9964 0.1658 0.7490; 0.1597 0.4077 0.7546; 0.0105 0.5054 0.9948; 0.1574 0.7558 0.0037; 0.0051 0.6761 0.2494; 0.1548 0.9250 0.2469; 0.9934 0.4995 0.5090; 0.1507 0.7595 0.5035; 0.9946 0.6690 0.7506; 0.1547 0.9222 0.7559; 0.3271 0.9991 0.0018; 0.4990 0.2517 0.0070; 0.3278 0.1757 0.2438; 0.5085 0.3990 0.2493; 0.5064 0.2430 0.4924; 0.3277 0.1573 0.7539; 0.3295 0.4887 0.0149; 0.4964 0.7539 0.9978; 0.5056 0.9271 0.2551; 0.5125 0.7562 0.5137; 0.4992 0.9198 0.7515; 0.8330 0.2517 0.9917; 0.6716 0.1589 0.2567; 0.6763 0.9966 0.5027; 0.8333 0.2494 0.5078; 0.6676 0.1629 0.7417; 0.8415 0.4197 0.7539; 0.6648 0.4994 0.9986; 0.8471 0.7513 0.9965; 0.8417 0.9199 0.2561; 0.6787 0.5007 0.5138; 0.8354 0.7491 0.5089; 0.6781 0.6736 0.7551; 0.8427 0.9143 0.7467", "Gd": "0.3301 0.0055 0.4895; 0.5072 0.3987 0.7479; 0.3272 0.6727 0.2392; 0.3282 0.4898 0.4776; 0.3255 0.6722 0.7470; 0.6703 0.0029 0.9921; 0.8468 0.4120 0.2461; 0.6700 0.6744 0.2454", "N": "0.9971 0.0044 0.1883; 0.1555 0.2458 0.1854; 0.9931 0.1631 0.4402; 0.1260 0.4045 0.4285; 0.9973 0.0059 0.6895; 0.1617 0.2441 0.6911; 0.9974 0.1648 0.9376; 0.1663 0.4105 0.9442; 0.0321 0.5205 0.1790; 0.1458 0.7714 0.1861; 0.9963 0.6631 0.4422; 0.1375 0.9127 0.4318; 0.0043 0.5013 0.6990; 0.1347 0.7678 0.6886; 0.0048 0.6661 0.9369; 0.1645 0.9192 0.9458; 0.3300 0.0066 0.2030; 0.5059 0.2365 0.1939; 0.3272 0.2014 0.4283; 0.5349 0.4036 0.4446; 0.3245 0.9935 0.7105; 0.4940 0.2104 0.6747; 0.3321 0.1673 0.9461; 0.4945 0.4163 0.9656; 0.3357 0.4670 0.2088; 0.4990 0.7816 0.1771; 0.3321 0.6949 0.4746; 0.5251 0.9099 0.4415; 0.3139 0.4827 0.6941; 0.5254 0.7622 0.6984; 0.3274 0.6598 0.9808; 0.4763 0.9097 0.9351; 0.6735 0.9985 0.2135; 0.8308 0.2243 0.1787; 0.6738 0.1616 0.4461; 0.8340 0.4149 0.4687; 0.6738 0.9975 0.7012; 0.8327 0.2514 0.6960; 0.6614 0.1954 0.9254; 0.8403 0.4204 0.9497; 0.6514 0.4881 0.1814; 0.8578 0.7652 0.1831; 0.6702 0.6641 0.4672; 0.8353 0.9122 0.4476; 0.6897 0.5125 0.7021; 0.8373 0.7520 0.6957; 0.6701 0.6704 0.9508; 0.8597 0.9069 0.9314"}}, "run_times": ["one phase's search with PET-MAD, and its r²SCAN+rVV10 relaxations in our DFT code (96 atoms): 171 s on 4 vCPUs (AMD EPYC).", "one phase's search with PET-MAD, and its r²SCAN+rVV10 relaxations in our DFT code (96 atoms): 135 s on 8 vCPUs (AMD EPYC).", "one phase's r²SCAN+rVV10 relaxations in our DFT code as a clamped film, with starts and steps from PET-MAD (96 atoms): 92 s on 8 vCPUs (AMD EPYC).", "r²SCAN+rVV10 relaxations and responses to fields and strains, for 1 phase, in our DFT code (96 atoms): 737 s on 16 vCPUs (AMD EPYC).", "the phases relaxed again in r²SCAN, in our DFT code, with steps from PET-MAD (96 atoms): 48 s on 8 vCPUs (AMD EPYC).", "r²SCAN relaxations and responses to fields and strains, for 1 phase, in our DFT code (96 atoms): 467 s on 16 vCPUs (AMD EPYC).", "the phases relaxed again in PBEsol, in our DFT code, with steps from PET-MAD (96 atoms): 53 s on 8 vCPUs (AMD EPYC).", "PBEsol relaxations and responses to fields and strains, for 1 phase, in our DFT code (96 atoms): 432 s on 16 vCPUs (AMD EPYC).", "the phases relaxed again in LDA, in our DFT code, with steps from PET-MAD (96 atoms): 64 s on 8 vCPUs (AMD EPYC).", "LDA relaxations and responses to fields and strains, for 1 phase, in our DFT code (96 atoms): 276 s on 16 vCPUs (AMD EPYC).", "HSE06 single points in our DFT code, with a search for lower electronic states (96 atoms): 9 s on one H200."]}